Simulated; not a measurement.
{"formula": "Sc3Ni4Ge4", "space_group": "Immm", "property": "relaxed structure and formation energy", "method": {"name": "r²SCAN", "program": "dft", "known_error": "On alloys and other crystals with few anions or none in our tests, it missed measured formation enthalpies by 0.05 eV per atom and volumes by 1.5% on average. Its competing phases and elements may have used one too. Put on one zero, their energies agreed within 0.13 meV per atom in nine of ten, but about one magnetic run in fifty ended in another state."}, "notes": ["A learned potential took the relaxation's first steps, and DFT finished it. No distortion of lower symmetry was looked for, except any that an order of spins or orbitals brings, so the crystal may be unstable against one.", "The hull is built from a list of measured and predicted phases of these elements, in the same method. Most of those were relaxed by a learned potential and then loosely by DFT, which in a few left the potential's cell as it was.", "In our tests the cohesive energies of 22 transition metals missed by 0.4 eV per atom on average, and a compound carries its elements' errors in proportion.", "The states at the Fermi level are averaged over about 0.1 eV.", "A label such as Sc1 counts that element's sites, in the structure's order.", "The formation energy is relative to hcp Sc (ferromagnetic in r²SCAN, unlike the real metal; the moments lower it by about 40 meV per atom), ferromagnetic fcc Ni and diamond Ge.", "Our list of phases has no other structure of this formula, so none was compared."], "structure": {"cell": {"a": 3.89, "b": 6.574, "c": 12.84}, "sites": [["Sc", "2a", 0, 0, 0], ["Sc", "4j", 0.5, 0, 0.373], ["Ni", "8l", 0, 0.3033, 0.3219], ["Ge", "4h", 0, 0.1954, 0.5], ["Ge", "4i", 0, 0, 0.2187]], "relaxed_in": "r²SCAN", "before_relaxation": {"source": "a calculated one from the Materials Project", "space_group": "Immm", "cell": {"a": 3.892, "b": 6.575, "c": 12.851}, "sites": [["Sc", "2a", 0, 0, 0], ["Sc", "4j", 0.5, 0, 0.3732], ["Ni", "8l", 0, 0.3036, 0.3221], ["Ge", "4h", 0, 0.1956, 0.5], ["Ge", "4i", 0, 0, 0.219]]}}, "values": {"formation_energy_eV_per_atom": -0.764, "energy_above_hull_meV_per_atom": 0, "cohesive_energy_eV_per_atom": 4.97, "band_gap_eV": 0.0, "states_at_fermi_level_per_eV_per_atom": 0.46, "unenhanced_sommerfeld_coefficient_mJ_per_K2_per_mol_of_atoms": 1.09, "density_g_per_cm3": 6.68, "volume_Å3_per_atom": 14.92, "magnetic_order": "none", "dimensions_of_bonding": 3, "is_polar": false, "nearest_neighbours_Å": {"Ni–Ge": 2.39, "Sc–Ge": 2.78}, "neighbours": {"Sc1": "6 Ge (4 at 2.79 and 2 at 2.81 Å), 8 Ni at 3.27 Å and 4 Sc at 3.67 Å", "Sc2": "6 Ge (2 at 2.78 and 4 at 2.84 Å), 6 Ni (2 at 2.82 and 4 at 2.86 Å) and 3 Sc (1 at 3.26 and 2 at 3.67 Å) [2 more Ge at 3.49 Å]", "Ni": "4 Ge at 2.39 Å, 3 Ni (1 at 2.59 and 2 at 2.77 Å) and 3 Sc (1 at 2.82 and 2 at 2.86 Å)", "Ge1": "2 Ni at 2.39 Å, 1 Ge at 2.57 Å and 6 Sc (2 at 2.79 and 4 at 2.84 Å)", "Ge2": "6 Ni at 2.39 Å and 3 Sc (2 at 2.78 and 1 at 2.81 Å)"}, "lowest_mixture_of_other_formulas": [{"formula": "ScNiGe", "space_group": "Pnma", "share_of_atoms": 0.818, "formation_energy_eV_per_atom": -0.849, "structure_is_from": "the Materials Project"}, {"formula": "NiGe", "space_group": "Pnma", "share_of_atoms": 0.182, "formation_energy_eV_per_atom": -0.263, "structure_is_from": "the Materials Project"}], "energy_above_that_mixture_meV_per_atom": -22}, "notes_on_the_results": {"notes": ["The relaxed crystal is itself among the listed phases, one from the Materials Project, and the Materials Project or the COD lists a sample in its space group.", "No lower state came from starting with parallel or opposed spins."]}, "run_times": {"relaxation_and_ground_state": ["r²SCAN single point, 8 runs (11 atoms): from 11 s (192 k-points, light settings) to 32 s (192 k-points, spin-polarised, light settings) on 4 vCPUs (AMD EPYC), summing to 2.9 min.", "r²SCAN single point, 3 runs (spin-polarised, light settings): from 13 s (11 atoms, 192 k-points) to 20 s (22 atoms, 96 k-points) on 16 vCPUs (AMD EPYC), summing to 51 s.", "r²SCAN relaxation (11 atoms, 240 k-points, 4 steps): 11 s on 16 vCPUs (AMD EPYC).", "r²SCAN single point with band energies (11 atoms, 300 k-points, bands at 210 k-points): 14 s on 16 vCPUs (AMD EPYC).", "Together these used 32 vCPU-minutes."]}}